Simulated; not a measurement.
{"formula": "BaAu2O4", "space_group": "I4_1/a", "property": "Raman spectrum", "method": {"name": "harmonic modes at Γ, from force constants, Born charges and Raman tensors by perturbation theory in r²SCAN, with Placzek's formula for a powder's areas at 532 nm and 300 K, off resonance", "program": "The DFT code, with our own scripts for the modes, their symmetries and their areas", "known_error": "In our tests on 40 insulators, half of 110 measured Raman lines were met within 1.4%, and nine in ten within 7%; the line of largest area was the one that is measured strongest in 8 of 10 crystals (whose spectra we took from memory), and no efficiency was set against a measured one."}, "notes": ["Strongest means of largest area. Widths aren't calculated, and a narrow line may stand taller.", "Only a few kinds of bond are examined in naming a mode's motion, so it may also stretch others.", "The values leave out spin–orbit coupling.", "The remaining notes are on the crystal's structure and ground state.", "In our tests on compounds of Rh, Ir, Pd, Pt or Au with oxygen or a halogen, the gap in r²SCAN was typically 30 to 50% narrower than HSE06's, which may itself be too wide."], "caution": "Some of these results are doubtful; see the notes after them.", "values": {"lines_allowed_by_symmetry": 11, "strongest_line_cm-1": 482, "strongest_line_percent_of_area": 57, "strongest_line_efficiency_1e-9_per_cm_per_sr": 740, "total_efficiency_1e-9_per_cm_per_sr": 1300, "lines": [{"frequency_cm-1": 108, "symmetry": "Eg", "area_percent_of_strongest": 13, "kinetic_energy_and_motion": "Ba 97%"}, {"frequency_cm-1": 113, "symmetry": "Bg", "area_percent_of_strongest": 2, "kinetic_energy_and_motion": "Ba 100%"}, {"frequency_cm-1": 194, "symmetry": "Ag", "area_percent_of_strongest": 9, "kinetic_energy_and_motion": "O 100%"}, {"frequency_cm-1": 226, "symmetry": "Eg", "area_percent_of_strongest": 8, "kinetic_energy_and_motion": "O 97%"}, {"frequency_cm-1": 259, "symmetry": "Bg", "area_percent_of_strongest": 13, "kinetic_energy_and_motion": "O 100%"}, {"frequency_cm-1": 435, "symmetry": "Bg", "area_percent_of_strongest": 7, "kinetic_energy_and_motion": "O 100%"}, {"frequency_cm-1": 448, "symmetry": "Eg", "area_percent_of_strongest": 3, "kinetic_energy_and_motion": "O 100%"}, {"frequency_cm-1": 482, "symmetry": "Ag", "area_percent_of_strongest": 100, "kinetic_energy_and_motion": "O 100%"}, {"frequency_cm-1": 600, "symmetry": "Ag", "area_percent_of_strongest": 4, "kinetic_energy_and_motion": "O 100%; stretches Au–O"}, {"frequency_cm-1": 609, "symmetry": "Eg", "area_percent_of_strongest": 8, "kinetic_energy_and_motion": "O 100%; stretches Au–O"}, {"frequency_cm-1": 625, "symmetry": "Bg", "area_percent_of_strongest": 9, "kinetic_energy_and_motion": "O 100%; stretches Au–O"}], "optical_modes_by_where_symmetry_allows_them": {"Raman": "3Ag + 4Bg + 4Eg", "infrared": "6Au + 6Eu", "neither Raman nor infrared": "6Bu"}, "mean_electronic_permittivity": 5.84}, "structure": {"origin_choice": 2, "cell": {"a": 6.472, "c": 10.27}, "sites": [["Ba", "4a", 0, 0.25, 0.125], ["Au", "8d", 0, 0, 0.5], ["O", "16f", 0.1491, 0.0153, 0.3291]], "relaxed_in": "r²SCAN", "starting_structure": "a measured one from the Crystallography Open Database"}, "ground_state": {"method": "r²SCAN", "program": "dft", "energy_above_hull_meV_per_atom": 0, "magnetic_order": "none"}, "notes_on_the_results": {"notes": ["In the vibration at 482 cm⁻¹, with the largest move of an atom taken as 0.1 Å, the first-order changes of length include +0.04 to +0.06 Å for Au–O (2.01 Å long) and −0.07 to −0.06 Å for Ba–O (2.76 to 2.77 Å long).", "With a least direct gap of only 1.89 eV in r²SCAN, the Raman strengths are rough, and in our test a gap of 1.2 eV gave ZnO the wrong strongest line. They grow fast as a gap narrows, so any error in the gap shows in them, and a laser of 2.33 eV that is near the real gap, or above it, gives other strengths, by resonance.", "A separate calculation of its harmonic spectrum, by frozen waves, found no imaginary mode at its own wavevectors."]}, "run_times": {"this_property": ["r²SCAN DFPT Γ-point phonons, permittivity and Born charges with their ground state (14 atoms, 75 k-points, further k-points of its own for the field's response): 1.7 min on 4 vCPUs (Intel Xeon Platinum 8375C).", "r²SCAN DFPT Raman tensors and χ⁽²⁾ with their ground state (14 atoms, 4×4×4 k-mesh, further k-points of its own for the field's response): 28 s on 16 vCPUs (AMD EPYC).", "Together these used 14 vCPU-minutes."]}}